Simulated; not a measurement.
{"reaction": "Ta(NEt)(OtBu)3 → Ta(NEt)(OtBu)2 + OtBu", "what": "Loss of OtBu from tris(tert-butoxo)(ethylimido)tantalum as a radical, in the gas", "ligands": {"NEt": "ethylimido", "OtBu": "tert-butoxo"}, "about": "Each species is calculated as one uncharged molecule in vacuum, in its lowest form found, whatever its form in a real solid, liquid or vapour. Molecules are chosen to fill series, and some have never been made.", "series": ["Loss of X from Ta(NEt)X3 as a radical, in the gas", "Loss of OtBu from Ta(OtBu)3Z (Z doubly bound) as a radical, in the gas"], "method": {"program": "The DFT code, in Gaussian basis sets, with all electrons and scalar relativity (X2C).", "structures": "Shapes, conformers and spins were searched with the learned potential OrbMol-v2. The lowest few of each spin were then relaxed in PBE0-D3(BJ), which also gave the harmonic vibrations. That used x2c-TZVPPall on C and H, and the energies' basis on other atoms.", "energies": "Single points on those structures, each with a search for lower electronic states, in x2c-TZVPPall (quadruple zeta from K on) with added diffuse functions, and with no counterpoise correction. Open shells are unrestricted, and so is a singlet where that lowers it. Each species has the spin that is lowest in ωB97M-V, which is the main method. ωB97M(2) is a double hybrid. Its second-order term can fail badly for a partly filled d shell, above all in the first row.", "thermal_terms": "An ideal gas at 1 bar, of rigid rotors with PBE0-D3(BJ)'s unscaled harmonic vibrations. The entropy of modes under about 100 cm⁻¹ is damped by Grimme's formula. Only one conformer counts, so entropies and free energies of floppy molecules are rough. All the methods share these terms, and the spin–orbit shift.", "charges_and_bond_orders": "Intrinsic charges and spin populations come from the DFT code's own form of intrinsic atomic orbitals, and bond orders are Wiberg–Mayer indices in similar orbitals.", "spin_orbit_coupling": "Its shift is that of self-consistent two-component PBE0, in a triple-zeta basis with spin–orbit core potentials on heavy atoms. A light degenerate radical has its first-order lowering instead, and a free F, Cl or Br atom has its hydride's shift plus that lowering (an atom's from the DFT code's built-in PBE atom)."}, "check_against_measurements": "This reaction counts as unchecked, as the check had too few cases like it. On 30 measured transition metals' bond enthalpies (nearly all to F, Cl or methyl, and none of them to Zr or Hf), ωB97M-V is off by a mean of 18 kJ/mol (4.8%), and passes the marks that were set beforehand.", "check_of_the_search": "Of 139 random reactions that were searched again, with 2.5 times the effort and other random starts, 0 of 263 species and 2 of 32 saddles came out over 4 kJ/mol lower. The largest fall in a barrier was 41 kJ/mol (13%). The reaction enthalpies moved by a mean of 0.1 kJ/mol (0.04%). That leaves out 1 whose repeat hadn't ended.", "products_less_reactants": {"enthalpy_at_298_K_kJ_per_mol": {"ωB97M-V": 487.4, "PBE0-D3(BJ)": 473.7, "r²SCAN-D4": 471.4, "ωB97M(2)": 494.1}, "agreement": "The 4 values agree on its sign. They span 23 kJ/mol, or 5% of ωB97M-V's.", "its_parts_kJ_per_mol": {"ωB97M-V electronic energy": 497.5, "spin–orbit shift": -1.2, "PBE0-D3(BJ) zero-point energy": -10.4, "heating to 298 K": 1.5}, "PBE0-D3(BJ)_entropy_at_298_K_J_per_mol_K": 217, "ωB97M-V_Gibbs_energy_at_1_bar_kJ_per_mol": {"298 K": 423, "500 K": 376, "700 K": 331}, "D3(BJ)_dispersion's_part_of_PBE0's_value_kJ_per_mol": 28.0}, "the_broken_bond_in_PBE0-D3(BJ)": {"ligand": "OtBu", "distances_Å": {"Ta–O": 1.895}, "bond_order": 0.94, "relaxed_force_constant_N_per_m": 393, "ligand's_intrinsic_charge_e": -0.36, "ligand's_Bader_charge_e": -0.61, "electronic_energy_to_part_the_unrelaxed_fragments_kJ_per_mol": 507, "their_relaxation_afterwards_kJ_per_mol": {"the rest": -18, "the ligand": -6}}, "ceilings_on_the_rate": {"method": "A rough ceiling, as no path was searched: the equilibrium constant, times the rate at which the two products would rejoin if every collision of hard spheres 5 Å across did so, and at most kT/h. A barrier to rejoining, a change of spin or the need to line up makes the real rate lower, perhaps by powers of ten. It's the forward rate alone, in the high-pressure limit, so a small molecule at a reactor's pressure can be far slower, and a surface far faster. The rates aren't checked against measurements, and an error of 10 kJ/mol changes one 8-fold at 300 °C. The methods share their entropies, whose error can be tenfold too, and isn't in the spread.", "200 °C": {"log10_of_the_rate_per_s": {"ωB97M-V": -32.5, "PBE0-D3(BJ)": -31.0, "r²SCAN-D4": -30.8, "ωB97M(2)": -33.3}, "spread_across_methods_in_powers_of_ten": 2.5, "in_ωB97M-V": {"set_by": "the products' parting", "ΔH_kJ_per_mol": 486, "log10_of_the_prefactor_of_exp(−ΔH/RT)_per_s": 21.1}}, "300 °C": {"log10_of_the_rate_per_s": {"ωB97M-V": -23.1, "PBE0-D3(BJ)": -21.9, "r²SCAN-D4": -21.7, "ωB97M(2)": -23.7}, "spread_across_methods_in_powers_of_ten": 2.1, "in_ωB97M-V": {"set_by": "the products' parting", "ΔH_kJ_per_mol": 485, "log10_of_the_prefactor_of_exp(−ΔH/RT)_per_s": 21.0}}, "400 °C": {"log10_of_the_rate_per_s": {"ωB97M-V": -16.5, "PBE0-D3(BJ)": -15.5, "r²SCAN-D4": -15.3, "ωB97M(2)": -17.0}, "spread_across_methods_in_powers_of_ten": 1.8, "in_ωB97M-V": {"set_by": "the products' parting", "ΔH_kJ_per_mol": 483, "log10_of_the_prefactor_of_exp(−ΔH/RT)_per_s": 21.0}}}, "species": [{"species": "Ta(NEt)(OtBu)3", "name": "tris(tert-butoxo)(ethylimido)tantalum", "formula": "C14H32NO3Ta", "spin": "singlet", "starts_relaxed": {"by the learned potential": 48, "by DFT, until clearly higher": 2}, "in_PBE0-D3(BJ)": {"bonds_to_the_centre": [{"ligand": "NEt", "count": 1, "distances_Å": {"Ta–N": 1.771}, "bond_order": 1.95, "relaxed_force_constant_N_per_m": 751, "ligand's_intrinsic_charge_e": -0.51}, {"ligand": "OtBu", "count": 3, "distances_Å": {"Ta–O": 1.895}, "bond_order": 0.94, "relaxed_force_constant_N_per_m": 393, "ligand's_intrinsic_charge_e": -0.36}], "angles_degrees": {"N–Ta–O": [109, 111], "O–Ta–O": [109, 110]}, "centre's_charge_e": {"intrinsic": 1.6, "Bader": 2.75}, "dipole_moment_D": 1.08, "highest_filled_level_eV": -6.73, "orbital_gap_eV": 6.44, "zero_point_energy_kJ_per_mol": 1176.0, "entropy_at_298_K_J_per_mol_K": 733, "strongest_harmonic_infrared_bands_[cm⁻¹,km/mol]": [[1021, 948], [1213, 503], [1382, 284], [3046, 131], [3135, 352]], "atoms_Å": "Ta 0.000 0.000 0.000; C 1.556 3.620 -0.933; C 0.149 3.122 -0.638; N 0.103 1.735 -0.344; H 1.981 3.084 -1.784; H 1.550 4.687 -1.165; H 2.209 3.460 -0.074; H -0.496 3.341 -1.500; H -0.267 3.695 0.202; C -1.863 0.209 -3.100; C -0.635 -0.682 -2.987; C 0.580 -0.001 -3.599; C -0.883 -2.033 -3.637; O -0.376 -0.923 -1.612; H -1.680 1.162 -2.599; H -2.722 -0.272 -2.629; H -2.106 0.406 -4.146; H 0.425 0.190 -4.662; H 1.464 -0.632 -3.484; H 0.766 0.951 -3.097; H -0.008 -2.674 -3.520; H -1.091 -1.918 -4.702; H -1.736 -2.526 -3.167; C 3.685 0.239 -0.109; C 2.936 -0.248 1.122; C 3.607 -1.479 1.710; C 2.827 0.857 2.162; O 1.628 -0.633 0.732; H 4.704 0.535 0.146; H 3.731 -0.553 -0.858; H 3.172 1.099 -0.543; H 3.043 -1.841 2.571; H 4.624 -1.248 2.033; H 3.651 -2.276 0.967; H 2.272 0.501 3.032; H 2.299 1.714 1.741; H 3.816 1.182 2.491; C -3.166 -0.591 2.785; C -2.399 0.426 1.957; C -3.317 1.120 0.962; C -1.709 1.446 2.851; O -1.406 -0.289 1.236; H -2.491 -1.105 3.471; H -3.950 -0.103 3.369; H -3.629 -1.334 2.135; H -3.781 0.385 0.302; H -4.107 1.669 1.478; H -2.745 1.822 0.353; H -2.439 2.011 3.433; H -1.030 0.943 3.542; H -1.131 2.145 2.243"}}, {"species": "Ta(NEt)(OtBu)2", "name": "bis(tert-butoxo)(ethylimido)tantalum", "formula": "C10H23NO2Ta", "spin": "doublet", "⟨S²⟩_in_ωB97M-V": 0.754, "starts_relaxed": {"by the learned potential": 48, "by DFT, until clearly higher": 2}, "in_PBE0-D3(BJ)": {"bonds_to_the_centre": [{"ligand": "NEt", "count": 1, "distances_Å": {"Ta–N": 1.769}, "bond_order": 2.0, "relaxed_force_constant_N_per_m": 739, "ligand's_intrinsic_charge_e": -0.49}, {"ligand": "OtBu", "count": 2, "distances_Å": {"Ta–O": 1.888}, "bond_order": 0.97, "relaxed_force_constant_N_per_m": 401, "ligand's_intrinsic_charge_e": -0.36}], "angles_degrees": {"N–Ta–O": [116, 117], "O–Ta–O": [123]}, "centre's_charge_e": {"intrinsic": 1.21, "Bader": 2.17}, "centre's_intrinsic_spin_population": 1.09, "dipole_moment_D": 0.85, "highest_filled_level_eV": -5.25, "orbital_gap_eV": 3.64, "zero_point_energy_kJ_per_mol": 844.5, "entropy_at_298_K_J_per_mol_K": 628, "strongest_harmonic_infrared_bands_[cm⁻¹,km/mol]": [[1036, 561], [1214, 358], [1375, 211], [3134, 122], [3137, 130]], "atoms_Å": "Ta 0.000 0.000 0.000; C -3.167 2.236 -1.014; C -3.045 0.876 -0.344; N -1.696 0.485 -0.134; H -2.677 2.225 -1.989; H -2.689 3.004 -0.403; H -4.215 2.510 -1.157; H -3.573 0.896 0.618; H -3.556 0.121 -0.955; C 0.934 -3.930 1.320; C -0.220 -3.062 0.847; C -1.264 -2.897 1.941; C -0.850 -3.635 -0.413; O 0.310 -1.784 0.532; H 1.401 -3.488 2.202; H 0.586 -4.932 1.578; H 1.688 -4.016 0.537; H -1.701 -3.861 2.209; H -0.810 -2.463 2.833; H -2.061 -2.234 1.600; H -1.658 -2.986 -0.756; H -0.106 -3.713 -1.207; H -1.260 -4.629 -0.223; C 0.930 1.650 -3.251; C 1.552 2.036 -1.917; C 3.065 2.125 -2.029; C 0.965 3.344 -1.410; O 1.252 1.015 -0.980; H 1.143 2.405 -4.010; H 1.330 0.693 -3.592; H -0.152 1.556 -3.146; H 3.476 1.172 -2.364; H 3.501 2.366 -1.058; H 3.355 2.899 -2.741; H 1.175 4.159 -2.106; H -0.117 3.251 -1.299; H 1.392 3.598 -0.439"}}, {"species": "OtBu", "name": "tert-butoxyl radical", "formula": "C4H9O", "smiles": "CC(C)(C)[O]", "spin": "doublet", "⟨S²⟩_in_ωB97M-V": 0.754}], "run_times": ["search over shapes, conformers and spins, with the learned potential OrbMol-v2, 3 runs (14 to 51 atoms): 17 to 1,253 s each on 4 vCPUs (AMD EPYC, Intel Xeon).", "PBE0-D3(BJ) relaxations and vibrations, in the DFT code (51 atoms): 1,288 s on 32 vCPUs (Intel Xeon).", "single points in four functionals, with PBE0's charges and bond orders, in the DFT code (51 atoms): 382 s on 32 vCPUs (AMD EPYC).", "PBE0-D3(BJ) relaxations and vibrations, in the DFT code (37 atoms): 1,287 s on 16 vCPUs (AMD EPYC).", "single points in four functionals, with PBE0's charges and bond orders, in the DFT code (37 atoms): 423 s on 16 vCPUs (AMD EPYC).", "PBE0-D3(BJ) relaxations and vibrations, in the DFT code (14 atoms): 50 s on 4 vCPUs (AMD EPYC).", "single points in four functionals, with PBE0's charges and bond orders, in the DFT code (14 atoms): 85 s on 4 vCPUs (AMD EPYC).", "PBE0 single points without and with spin–orbit coupling, in the DFT code, 2 runs (37 to 51 atoms): 63 to 220 s each on 16 vCPUs (AMD EPYC).", "PBE0 single points without and with spin–orbit coupling, in the DFT code (14 atoms): 50 s on 4 vCPUs (AMD EPYC).", "PBE0-D3(BJ) single points of the two unrelaxed fragments, in the DFT code (37 atoms): 30 s on 16 vCPUs (AMD EPYC)."]}